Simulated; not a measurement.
{"formula": "BiCuW2O8", "space_group": "P-1", "property": "dielectric response", "method": {"name": "r²SCAN perturbation theory, at 0 K", "program": "dft", "known_error": "In our tests of r²SCAN on salts of Pb or Bi, without spin–orbit coupling, the static permittivity was typically 17% from the measured one and up to 68% (12 crystals), and no electronic permittivity under 10 was compared with a measurement."}, "notes": ["Our six compounds of Cu had electronic permittivities 15 to 38% too high.", "The indices and the reflectance, at normal incidence, hold well below the gap and above the vibrations, and the polarisability is by Clausius and Mossotti's relation. A single permittivity is a mean over directions, and the single index and the reflectance follow from the mean electronic permittivity. The principal indices are listed lowest first, and the birefringence is their spread.", "Tensors have x along a and y in the plane of a and b, and a Born tensor is that of the atom at its site's listed position, with a row for each direction of the field. An element's sites are numbered in the structure's order.", "The listed frequencies are harmonic, at Γ and transverse, with each degenerate set given once. Stability away from Γ wasn't calculated.", "The remaining notes are on the crystal's structure and ground state.", "A measured crystal that otherwise matches it is reported with a distortion to a lower symmetry, which the calculated one lacks.", "r²SCAN binds monovalent Cu in oxides too weakly against divalent Cu and the metal, by about 0.1 eV for each Cu atom in our test against measurement. So it makes Cu₂O unstable against CuO and Cu, though the real one is stable.", "r²SCAN puts Cu's and Ag's filled d levels too high, so such a compound's gap is typically 0.8 to 1.5 eV too narrow, and can close.", "With spin–orbit coupling a gap in r²SCAN is usually too narrow, so it needn't be nearer the real one than the gap without."], "caution": "Some of these results are doubtful; see the notes after them.", "values": {"static_permittivity": 43.6, "electronic_permittivity": 6.02, "ionic_permittivity": 37.6, "refractive_index": 2.45, "principal_refractive_indices": [2.246, 2.477, 2.623], "birefringence": 0.377, "reflectance_below_the_gap": 0.177, "electronic_polarisability_Å3_per_formula_unit": 23.9, "static_permittivity_tensor": [[31.5, 12.1, 3.4], [12.1, 50.7, 25.6], [3.4, 25.6, 48.6]], "electronic_permittivity_tensor": [[6.14, -0.02, -0.12], [-0.02, 6.45, 0.77], [-0.12, 0.77, 5.47]], "born_charges_e": [{"site": "Bi", "mean": 5.83, "tensor": [[4.6, 0.96, -1.13], [0.63, 6.9, 0.56], [0.59, 0.98, 5.99]]}, {"site": "Cu", "mean": 0.77, "tensor": [[0.83, 0.65, 0.19], [0.3, 0.76, 0.14], [0.25, -0.12, 0.72]]}, {"site": "W", "mean": 6.38, "tensor": [[6.92, 0.14, 0.45], [-0.01, 6.06, 0.72], [-0.48, 0.14, 6.17]]}, {"site": "O1", "mean": -2.35, "tensor": [[-1.33, -1.03, 0.33], [-0.53, -3.98, 1.6], [0.16, 1.78, -1.74]]}, {"site": "O2", "mean": -2.94, "tensor": [[-3.34, 1.55, -0.18], [1.48, -2.12, -0.91], [0.27, -0.86, -3.36]]}, {"site": "O3", "mean": -1.88, "tensor": [[-2.6, -0.09, 1.1], [0.11, -1.46, -0.01], [1.04, 0.16, -1.59]]}, {"site": "O4", "mean": -2.51, "tensor": [[-2.37, -1.37, -1.22], [-1.51, -2.33, -1.74], [-1.4, -1.66, -2.83]]}], "infrared_active_frequencies_cm-1": [42, 72, 77, 95, 102, 170, 205, 215, 238, 281, 300, 332, 379, 435, 562, 732, 735, 850], "permittivity_that_each_adds": [3.3, 15.2, 3.2, 5.12, 1.71, 1.54, 0.61, 0.51, 0.83, 0.95, 0.75, 1.39, 0.14, 0.38, 0.75, 0.64, 0.45, 0.08], "other_optical_frequencies_cm-1": [106, 129, 150, 213, 222, 251, 304, 334, 376, 472, 547, 655, 781, 787, 891], "highest_polar_longitudinal_frequency_cm-1": 889}, "structure": {"cell": {"a": 5.01, "b": 6.052, "c": 6.161, "alpha": 109.45, "beta": 92.08, "gamma": 112.49}, "sites": [["Bi", "1a", 0, 0, 0], ["Cu", "1f", 0.5, 0, 0.5], ["W", "2i", 0.2443, 0.4767, 0.6667], ["O", "2i", 0.003, 0.254, 0.7759], ["O", "2i", 0.032, 0.6899, 0.6623], ["O", "2i", 0.4608, 0.2968, 0.5227], ["O", "2i", 0.4965, 0.7255, 0.9244]], "relaxed_in": "r²SCAN", "starting_structure": "a measured one from the Crystallography Open Database"}, "ground_state": {"method": "r²SCAN", "program": "dft", "energy_above_hull_meV_per_atom": 28, "magnetic_order": "none"}, "notes_on_the_results": {"notes": ["The k-mesh may be coarse for the vibrations. It wasn't refined further, since a small error in their forces would change the static permittivity by under 4%.", "The least direct gap is only 1.44 eV in r²SCAN, whose gaps are usually too narrow, and spin–orbit coupling is left out, so the electronic permittivity and the figures that follow from it may be far off.", "Of the 37.6 that the ions add to the mean permittivity, 15.2 comes from the vibration at 72 cm⁻¹ (kinetic energy 65% Bi, 16% W and 15% O), 5.12 from that at 95 cm⁻¹ (61% Bi, 21% Cu and 10% O) and 3.30 from that at 42 cm⁻¹ (86% Cu). The polar vibrations' mean frequency, weighted by what each adds and taken over inverse squares, is 78 cm⁻¹.", "The lowest optical vibration's kinetic energy is 86% Cu, and the highest one's 97% O.", "The structure's symmetry forbids piezoelectricity.", "The remaining notes are on the crystal's structure and ground state.", "The crystal's relaxation began in space group P1 with 12 atoms in the primitive cell, and ended within 0.03 Å of the higher symmetry of space group P-1."]}, "run_times": {"this_property": ["r²SCAN DFPT Γ-point phonons, permittivity and Born charges with their ground state (12 atoms, 150 k-points, further k-points of its own for the field's response): 81 s on 16 vCPUs (AMD EPYC)."]}}